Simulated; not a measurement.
{"formula": "Fe2NiGa", "space_group": "I4/mmm", "property": "orbital make-up of the electronic states", "method": {"name": "r²SCAN, with Löwdin's projections of the states", "program": "our DFT code", "known_error": "In our tests on 61 crystals, our DFT code and VASP agreed within 0.05 eV on a centre and 1 point on a share nine times in ten, but another choice of orbitals often changes a share by 10 to 60% of itself, and typically moves a centre by 0.1 eV, or by 0.3 for an early metal's d and 0.7 for a metal's p."}, "notes": ["Our DFT code projects the states on free atoms' orbitals, made orthogonal by Löwdin's method, and our own script averages over energy, so counts and shares are approximate.", "A shell's centre is the mean energy of the middle 80% of its filled states, over all its element's atoms, and its marks are the means around their 10% and 90% points. Its count includes its share of the bonds, so a formally empty shell has one too.", "Energies are from the Fermi level, and states are counted down to −12 eV, or −17 for Ga 4s and Ga 4p. A shell may have gaps between its marks, so its centre is a mean and needn't be a level. Weight in a distant band can pull a mark far out, and the centre too.", "Densities of states are of both spins, and are converged to about 5%, except beside narrow peaks and in dips. Those at the Fermi level are averaged over about 0.1 eV, so beside a steep edge they take in its tail.", "The rest of the states lies in shells that aren't named, such as most elements' outer s, or in no orbital, as between the atoms. Most metals' empty p shells aren't projected on, so their neighbours' counts and shares take in part of that weight.", "The remaining notes are on the crystal's structure and ground state.", "r²SCAN puts the magnetic metals Cr, Fe and Co too low in energy beside many of their compounds, so one that has been made can seem unstable, most of all where that element is among its competing phases.", "r²SCAN can give a metal moments that are too large, or that the real one lacks, and can choose the wrong order."], "caution": "The crystal's structure or ground state is in some doubt; see the notes after the results.", "structure": {"cell": {"a": 3.521, "c": 7.674}, "sites": [["Fe", "4d", 0, 0.5, 0.25], ["Ni", "2a", 0, 0, 0], ["Ga", "2b", 0, 0, 0.5]], "relaxed_in": "r²SCAN", "starting_structure": "a calculated one from the Alexandria database"}, "values": {"filled_shells": {"Fe 3d": {"electrons_per_atom": 6.7, "centre_eV": -2.76, "lower_mark_eV": -4.7, "upper_mark_eV": -0.8}, "Ni 3d": {"electrons_per_atom": 8.9, "centre_eV": -2.03, "lower_mark_eV": -3.8, "upper_mark_eV": -0.8}, "Ga 4s": {"electrons_per_atom": 1.3, "centre_eV": -7.59, "lower_mark_eV": -9.7, "upper_mark_eV": -2.8}, "Ga 4p": {"electrons_per_atom": 2.7, "centre_eV": -4.0, "lower_mark_eV": -7.0, "upper_mark_eV": -1.1}}, "states_at_the_fermi_level_per_eV_per_atom": 0.98, "mean_states_per_eV_per_atom_in_ranges_from_the_fermi_level": {"−1.5 to 0 eV": 1.11, "−0.3 to 0 eV": 0.9, "0 to 0.3 eV": 0.69, "0 to 1.5 eV": 0.61}, "shares_at_the_fermi_level_percent": {"Fe 3d": 59, "Ni 3d": 25, "Ga 4p": 7, "Ga 4s": 1, "the rest": 8}, "states_at_the_fermi_level_per_eV_per_atom_of_its_element": {"Fe 3d": 1.16, "Ni 3d": 0.98, "Ga 4s": 0.053, "Ga 4p": 0.27}}, "ground_state": {"method": "r²SCAN", "program": "our DFT code", "energy_above_hull_meV_per_atom": 66, "magnetic_order": "ferromagnetic"}, "notes_on_the_results": {"notes": ["Within 1.5 eV of the Fermi level the density of states, per eV and atom and averaged over about 0.1 eV, is highest (1.94) at −1.30 eV. Within 1.5 eV of the Fermi level it is lowest (0.32) at +0.75 eV.", "The remaining notes are on the crystal's structure and ground state.", "Another structure of this formula, one from OQMD in space group F-43m, lies 38 meV per atom below the crystal."]}, "run_times": {"this_property": ["Our DFT code, r²SCAN single point with density of states (4 atoms, 11×11×11 k-mesh, 21×21×21 k-mesh for the density of states, spin-polarised): 14 s on 16 vCPUs (AMD EPYC)."]}}